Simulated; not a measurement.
{"formula": "YBiO3", "space_group": "R-3", "property": "spin–orbit splittings at the band edges", "method": {"name": "r²SCAN with spin–orbit coupling", "program": "dft", "known_error": "In our tests on 11 semiconductors with no atom heavier than tellurium, r²SCAN's split-off energies were typically 5% under the measured ones (in Carrier and Wei, arXiv:cond-mat/0403409), while its gaps are usually too narrow, and its spin splittings have had only one test against measurement (Sakano et al., arXiv:1205.3005)."}, "notes": ["The bands, and so the gap, were made self-consistent with spin–orbit coupling, with no atom moved.", "The crystal has an inversion, which with time reversal keeps every level twofold, so no band's spins are split.", "Coordinates of k are in the reciprocal axes of the conventional cell.", "The remaining notes are on the crystal's structure and ground state.", "With spin–orbit coupling a gap in r²SCAN is usually too narrow, so it needn't be nearer the real one than the gap without."], "caution": "The crystal's structure or ground state is in some doubt; see the notes after the results.", "structure": {"cell": {"a": 6.026, "c": 14.748}, "sites": [["Y", "6c", 0, 0, 0.1389], ["Bi", "6c", 0, 0, 0.3572], ["O", "18f", 0.0424, 0.2902, 0.7465]], "relaxed_in": "r²SCAN", "starting_structure": "a calculated one from the Alexandria database"}, "values": {"r²SCAN_gap_without_the_coupling_eV": 3.14, "r²SCAN_gap_with_the_coupling_eV": 2.91, "valence_top_at": "near k = (0, 0, 1.25)", "conduction_bottom_at": "zone-boundary point k = (0, 0, 1.5)", "valence_spin_splitting_meV": 0, "valence_spin_splitting_coefficient_α_eV_Å": 0, "conduction_spin_splitting_meV": 0, "conduction_spin_splitting_coefficient_α_eV_Å": 0}, "measured": ["Measured on YBiO3 (defective fluorite-type cubic, Fm-3m): smallest direct gap 3.6 eV (film, spectroscopic ellipsometry and optical transmission)."], "ground_state": {"method": "r²SCAN", "program": "dft", "energy_above_hull_meV_per_atom": 79, "magnetic_order": "none"}, "notes_on_the_results": {"notes": ["Without the coupling, neither edge is a threefold level that lies clear of the other bands, so no split-off energy is given.", "The remaining notes are on the crystal's structure and ground state.", "Another structure of this formula, one built by analogy in space group C2/c, lies 28 meV per atom below the crystal.", "Without spin–orbit coupling, a wide gap in r²SCAN of an oxide of Bi is typically within about 10% of the measured edge of absorption."]}, "run_times": {"this_property": ["r²SCAN+SOC single point with band energies (10 atoms, 4×4×4 k-mesh, with a search for the band edges over many further k-points): 7 s on 16 vCPUs (AMD EPYC)."]}}